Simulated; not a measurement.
{"step": "CH3CH(CH3)CH3* → CH3C(CH3)CH3* + H*", "face": "ε-TaN(10-11)", "about": "Part of a network of reactions for the thermal atomic layer deposition of TaN on itself. The slab was cut from the crystal at rev-vdW-DF2's lattice (a = 5.210, c = 2.913 Å), and is 9.2 Å thick, with its lowest 58% of atoms held and N outermost. In rev-vdW-DF2 it had the lowest surface energy of 12 endings with the film's own formula, of 4 low-index faces that aren't polar, each in its smallest cell. In rev-vdW-DF2's tests of this slab with Cl, CO and an adatom, a finer k-mesh than the energies' moved an energy of adsorption by up to 0.02 eV (0.7%), a wider cell (where the site was the same) by 0.006 eV (0.3%), and more held layers by 0.03 eV (1.1%), where the percentages are of those energies' mean size. Vibrations are taken on a rigid slab, so by the reduced mass the stretch of a bond to one of its N, other than H's, can be a quarter or more too low. The film is taken to be this form of the crystal, though it may grow in another, or be amorphous.", "method": "Plane-wave PAW DFT in our DFT code. rev-vdW-DF2 made the structures and vibrations, from starts that learned potentials proposed, and r²SCAN+rVV10, optB88-vdW and RPBE are single points on those structures. optB88-vdW is close kin to rev-vdW-DF2, so their agreement shows little, and RPBE has no dispersion, so it binds large fragments too weakly. A star marks what is adsorbed. Each fragment is alone in its cell on a clean face, where a film that grows is crowded and rough. Energies are electronic, with no zero-point energy unless they say so. The slab is Ta48N48, with its lowest 56 atoms held, in a cell of 1.12 nm² by 27.5 Å, with a dipole correction. Its k-mesh is 2×2 shifted for structures and 3×3 shifted for energies, which are extrapolated from a Gaussian smearing of 0.2 eV. Each energy had a search for lower electronic states. rev-vdW-DF2's also tested for a magnet, and the other methods have spin only where it found one. Wavenumbers are with the slab held still, so by the reduced mass the stretch of a bond to one of its atoms is too low, by up to about half where that atom is much the lighter. Reactants and products are each at their lowest found, and apart, from runs that aren't among those timed here. Free molecules and solids were relaxed in rev-vdW-DF2 too, in cells and meshes of their own, and each method has one cutoff for them and the slab. Atoms count as bonded within 1.22 times the sum of their covalent radii plus 0.1 Å, and hollows of different stacking aren't told apart.", "search": "The learned potential PET-MAD began 18 scans and 40 guesses with the bonds half made, and refined the lowest, which it also tried at 24 other places. Another learned potential climbed from 32 copies of the lowest tops. DFT tried 3 of the lowest paths, and a lower one may exist. Moves between sites and conformers are taken to be faster than the step. One calculator jumped between all these structures, which is the likely cause of any warning on its trajectory's energy.", "known_errors": ["Against 15 barriers of small molecules on Ru, Rh, Ir and NiAl, derived from measurements (three are those of functionals that match molecular beams, one of them RPBE), the mean absolute error was 0.41 eV (46% of the mean size) in rev-vdW-DF2, 0.50 (55%) in r²SCAN+rVV10, 0.35 (39%) in optB88-vdW and 0.16 (18%) in RPBE. On average rev-vdW-DF2 put the 7 from the gas 0.56 eV (77%) too low, the 5 splittings on the surface 0.29 eV (31%) too low and the 3 recombinations 0.28 eV (22%) too high. In rev-vdW-DF2, 29 differences between them of over 0.2 eV (0.87 on average) were 58% off, and 86% had the right sign. So rev-vdW-DF2 missed our pass mark (0.2 eV and 25%, with differences under 50% off and 85% right in sign). RPBE met it. Trends between faces are barely tested. No measured case had a halogen, a precursor or a large ligand, or was on Mo or a silicide.", "A random 162 steps were searched again on PET-MAD alone, about three times as hard and from another seed. In rev-vdW-DF2 its top was over 0.1 eV lower (about 14% of a typical barrier) in 24, and that much higher in 11. Only 10 of the lower ones were converged saddles that lead to the products, and those were at most 0.5 eV lower.", "As a test of the program alone, VASP made r²SCAN+rVV10 single points on the same structures for 1099 steps of smaller fragments without spin. Its barriers differed from our DFT code's by a mean 0.004 eV (0.6% of their mean size), and by at most 0.03."], "outcome": "The top is a saddle that was converged on DFT's forces, with a negative curvature along its mode. DFT relaxations from its two sides gave the structures before and after it. Those could stop at 0.05 eV/Å, so either may be a shelf and no true minimum.", "top_above_the_reactants_eV": {"rev-vdW-DF2": 0.52, "r²SCAN+rVV10": 0.53, "optB88-vdW": 0.57, "RPBE": 0.92, "range": "0.40 eV, 63% of their mean size (0.05 eV without RPBE)"}, "top_above_the_free_molecule_eV": {"rev-vdW-DF2": -0.17, "r²SCAN+rVV10": -0.3, "optB88-vdW": -0.2, "RPBE": 0.95, "range": "1.25 eV, 309% of their mean size (0.13 eV without RPBE)", "signs": "differ, but only by RPBE's"}, "reaction_energy_eV": {"rev-vdW-DF2": -0.55, "r²SCAN+rVV10": -0.65, "optB88-vdW": -0.53, "RPBE": -0.01, "range": "0.64 eV, 147% of their mean size (0.12 eV without RPBE)", "signs": "too near zero to tell"}, "rates": {"about": "By transition-state theory, at kT/h over the highest in free energy of the top and the two sides, with no tunnelling, diffusion or count of equivalent paths. Where two fragments meet, a constant is per site, and is to be multiplied by both coverages. The adsorbate's atoms vibrate harmonically on a rigid slab, with imaginary modes and those under 50 cm⁻¹ raised to that, which understates the entropy of what is loosely bound.", "°C": [200, 300, 400], "forward": {"rev-vdW-DF2_zero_point_change_to_the_top_eV": -0.16, "rev-vdW-DF2_prefactor_over_the_top_at_300_°C_per_s": "1.3e+12", "log10_rate_constant_per_s": {"rev-vdW-DF2": [8.3, 9.0, 9.5], "r²SCAN+rVV10": [8.2, 8.9, 9.4], "optB88-vdW": [7.7, 8.5, 9.1], "RPBE": [4.0, 5.5, 6.5], "range": [4.3, 3.5, 3.0], "range_without_RPBE": [0.6, 0.5, 0.4]}}, "backward": {"rev-vdW-DF2_zero_point_change_to_the_top_eV": -0.02, "rev-vdW-DF2_prefactor_over_the_top_at_300_°C_per_s": "2.2e+13", "log10_rate_constant_per_s": {"rev-vdW-DF2": [2.2, 4.2, 5.6], "r²SCAN+rVV10": [1.0, 3.2, 4.8], "optB88-vdW": [1.8, 3.9, 5.3], "RPBE": [3.6, 5.4, 6.6], "range": [2.6, 2.2, 1.8], "range_without_RPBE": [1.2, 1.0, 0.8]}}, "from_the_gas": {"about": "Of an ideal gas that is trapped at every collision, and then either leaves or takes this step, on 15 sites a nm².", "collisions_per_site_and_s_at_10_Pa": [11000.0, 9600.0, 8900.0], "log10_chance_per_collision": {"rev-vdW-DF2": [-1.0, -1.3, -1.6], "r²SCAN+rVV10": [-0.1, -0.4, -0.7], "optB88-vdW": [-0.7, -1.1, -1.4], "RPBE": [-12.9, -11.2, -10.0], "range": [12.8, 10.8, 9.3], "range_without_RPBE": [0.9, 0.9, 0.9]}}}, "in_rev-vdW-DF2": {"apart": {"CH3CH(CH3)CH3*": "C to 1 Ta; H to 1 Ta", "CH3C(CH3)CH3*": "C to 1 Ta (×2); H to 1 Ta", "H*": "H to 2 Ta"}, "along_the_path": {"before": {"eV_against_the_top_on_the_structures_mesh": -0.45, "parting_C5–H6_Å": 1.14, "bonded": "H to 1 Ta"}, "top": {"eV_against_the_top_on_the_structures_mesh": 0.0, "parting_C5–H6_Å": 1.51, "bonded": "C to 1 Ta (×2); H to 1 Ta (×2)"}, "after": {"eV_against_the_top_on_the_structures_mesh": -0.88, "parting_C5–H6_Å": 2.58, "bonded": "C to 1 Ta; H to 2 Ta"}}, "at_the_top": {"bonds_to_the_slab_Å": {"C5–Ta(s)": [2.5], "H6–Ta(s)": [1.87], "C11–Ta(s)": [2.61], "H12–Ta(s)": [2.16]}, "own_bonds_Å": {"C1–C5": 1.52, "C5–C7": 1.53, "C5–C11": 1.52, "C11–H12": 1.14}, "bader_charge_e": -0.4, "bader_charges_e": {"C1": 0.01, "C5": -0.15, "C7": 0.02, "C11": -0.07}, "work_function_eV": {"clean": 4.28, "with_it": 3.75}, "d_band_centre_of_the_bonded_atoms_when_clean_eV": 0.78, "largest_move_of_a_slab_atom_Å": 0.11, "wavenumbers_cm-1": "945i 68 72 79 172 205 221 247 272 304 384 401 445 770 892 929 952 963 984 1024 1102 1180 1203 1344 1355 1360 1389 1424 1429 1442 1454 1502 1724 2467 2894 2896 2917 2949 2978 2979 3020 3021", "structure_Å": "C1 0.00 0.00 2.30; H2 0.45 -0.97 2.03; H3 -0.12 0.00 3.40; H4 -1.01 0.06 1.86; C5 0.89 1.16 1.88; H6 1.48 0.60 0.60; C7 2.23 1.11 2.61; H8 2.06 1.16 3.70; H9 2.77 0.17 2.39; H10 2.88 1.95 2.32; C11 0.21 2.51 2.01; H12 0.46 3.31 1.23; H13 0.55 3.04 2.92; H14 -0.89 2.43 2.00; Ta(s) 0.93 2.04 -0.45"}}, "notes": ["No barrier was sought between the gas and its adsorbed state."], "run_times": ["a search for a fragment's poses with the learned potential PET-MAD (110 atoms): 563 s on 16 vCPUs (Intel Xeon).", "a search for a step's saddles with the learned potential PET-MAD (110 atoms): 705 s on 16 vCPUs (Intel Xeon).", "rev-vdW-DF2 search for a saddle and its ends in our DFT code, with the learned potential PET-MAD choosing the steps, 2 runs (110 atoms): 1,640 to 1,710 s each on 16 vCPUs (Intel Xeon).", "rev-vdW-DF2 relaxation of a slab in our DFT code (96 atoms): 72 s on 16 vCPUs (AMD EPYC).", "rev-vdW-DF2 single point on a slab in our DFT code, with a search for lower electronic states, 3 runs (96 to 110 atoms): 88 to 1,777 s each on 16 vCPUs (AMD EPYC, Intel Xeon).", "r²SCAN+rVV10 single point on a slab in our DFT code, with a search for lower electronic states, 2 runs (96 to 110 atoms): 280 to 292 s each on 16 vCPUs (AMD EPYC).", "optB88-vdW single point on a slab in our DFT code, with a search for lower electronic states, 2 runs (96 to 110 atoms): 127 to 210 s each on 16 vCPUs (Intel Xeon).", "RPBE single point on a slab in our DFT code, with a search for lower electronic states, 2 runs (96 to 110 atoms): 103 to 281 s each on 16 vCPUs (Intel Xeon).", "searches for saddles and their ends with a learned potential, and not DFT (110 atoms): 28 s on one shared H100.", "rev-vdW-DF2 force constants of an adsorbate by finite differences in our DFT code, 3 runs (110 atoms): 627 to 3,470 s each on 16 vCPUs (AMD EPYC, Intel Xeon)."]}